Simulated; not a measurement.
{"formula": "La6Ni2N", "space_group": "P2_1/c", "property": "plasma frequency and Fermi velocity", "method": {"name": "r²SCAN", "program": "The DFT code and BoltzTraP2 26.3.1", "known_error": "In our tests on 28 metals, its plasma frequencies missed the measured ones by 13% in the median and were mostly too high, most of all in the magnets Fe and FeSn, at 1.7 and 2.6 times the measured."}, "notes": ["BoltzTraP2 interpolated the bands from 2356 irreducible k-points. The sums over the Fermi surface are at 300 K, without spin–orbit coupling. The plasma frequency is Drude's, unscreened. All electrons are taken to have one mean free path λ, which isn't calculated. Correlations that make electrons heavier are left out.", "These are the figures of the magnetic order that is given, and can change much with that order."], "caution": "The crystal's structure or ground state is in some doubt; see the notes after the results.", "structure": {"cell": {"a": 6.724, "b": 7.109, "c": 12.195, "beta": 123.36}, "sites": [["La", "4e", 0.1034, 0.1814, 0.434], ["La", "4e", 0.251, 0.6662, 0.4351], ["La", "4e", 0.363, 0.0508, 0.2362], ["Ni", "4e", 0.2103, 0.1036, 0.7584], ["N", "2a", 0, 0, 0]], "relaxed_in": "r²SCAN", "starting_structure": "a calculated one from the Alexandria database"}, "values": {"plasma_frequency_eV": 1.72, "rms_fermi_velocity_1e5_m_per_s": 1.98, "resistivity_times_mean_free_path_1e-16_ohm_m2": 35.5, "lowest_plasma_frequency_eV": 1.58, "highest_plasma_frequency_eV": 1.83, "resistivity_times_mean_free_path_along_best_axis_1e-16_ohm_m2": 32.6, "resistivity_times_mean_free_path_along_worst_axis_1e-16_ohm_m2": 39.3, "spin_polarisation_of_current_percent": -2}, "ground_state": {"method": "r²SCAN", "program": "dft", "energy_above_hull_meV_per_atom": 15, "magnetic_order": "ferromagnetic", "kind_of_order_is_decided_in_this_method": false}, "notes_on_the_results": {"notes": ["The plasma frequency is 1.83 eV along b, 1.75 at 5° from the normal to the ab plane and 1.58 at 5° from a, with a root mean square of 1.72.", "The resistivity times λ is 32.6 × 10⁻¹⁶ Ω m² along b, 35.2 at 6° from the normal to the ab plane and 39.3 at 6° from a, with a harmonic mean of 35.5.", "The mean plasma frequency is 1.21 eV for the majority spin and 1.23 eV for the minority spin, which add in squares. In these sums the two spins have 0.39 and 0.39 states per eV and atom, with root-mean-square velocities of 1.96 and 2.01 × 10⁵ m/s. With one relaxation time, the current's spin polarisation is 2%, in favour of the minority spin.", "The remaining notes are on the crystal's structure and ground state.", "The magnetic order is undecided, since the lowest states are too close to rank with confidence. DFT often gives a metal weak moments that the real one lacks, so this one's may not be real."]}, "run_times": {"this_property": ["r²SCAN single point with band energies, 15 runs (18 atoms, 200 k-points, spin-polarised): from 3.6 min to 5.5 min (both of those: bands at 320 k-points) on 16 vCPUs, summing to 70 min.", "BoltzTraP2, band interpolation and Boltzmann transport, 5 runs (18 atoms, 22 bands): from 3 s (124 irreducible k-points) to 31 s (2,356 irreducible k-points) on 4 vCPUs (AMD EPYC), summing to 49 s.", "Together these used 19 vCPU-hours."]}}